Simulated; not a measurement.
{"material": "amorphous SiO₂/largely crystalline HfO₂ with an oxide layer of 75% Ga and 25% Eu", "family": "dipole layers between amorphous silica and largely crystalline hafnia", "design": {"dopant": "Eu", "codopant": "Ga", "share": 75}, "added_cations_1e14_per_cm2": {"Eu": 1.81, "Ga": 5.44}, "method": "Learned potentials made this structure. NEP89 quenched the two films, and PET-MAD relaxed them, and then, with every mass set to 25 u, melted the middle of the stack at 5000 K, held it at 3200 K for 4.5 ps, cooled it to 1400 K in 9 ps and then to 100 K, and relaxed it. r²SCAN in VASP at 420 eV (PAW, Γ point, dipole correction) then relaxed it for up to 12 steps, towards 0.12 eV/Å. Atoms tagged 0 stayed where the potentials put them, and those tagged 2 moved as one body. A threshold shift is the vacuum step of a blank, which is the same stack with a layer of HfO₂, less this stack's. The learned potential is poor for open 4f shells, so it melted Y in place of Eu, and only the DFT relaxation tells the two apart. There Eu is trivalent, with its 4f electrons held in the core, so their levels are left out of the gap. Our DFT code has no PAW file of Eu, Gd or Yb with 4f in the core, so VASP calculated these cells. The undoped ones are our DFT code's.", "check_against_measurements": "This method missed its check: for six elements, differences between mean shifts were 0.32 V off, where 0.25 was allowed and predicting no change gives 0.44. That supports a large change's direction, and not its size. The other quantities are unchecked. No measured shift was compared for Eu. No measured shift was compared for Ga.", "limits": "There is no silicon channel, gate metal or fixed charge, and the layer was put at the interface by hand. The potentials have no explicit long-range electrostatics. PET-MAD's energies favour large dipoles more than r²SCAN's do, so it probably exaggerates differences between layers. The slab's free faces can set its gap. The melt's height is fixed by an assumed volume for each oxide, which the added thickness mostly repeats.", "note": "This is one small glass. Its step scatters from glass to glass by 0.6 to 1.2 V, depending on the layer, so only the mean of many is a prediction. A state's shares are of its weight inside VASP's PAW spheres, and another division would give other shares.", "zero_of_the_shifts": "The blank only adds HfO₂ to HfO₂, which should shift nothing, yet its vacuum step lies 0.26 ± 0.05 V from that of the stack with no layer, for an unknown cause. So the zero of these shifts is unsure by about that much, and those from the blank were mostly more negative than the measured ones. This layer's mean shift is negative from the blank and positive from the stack with no layer, so the calculation doesn't show which way it moves a threshold.", "threshold_shift_of_all_cells_V": {"mean": -0.096, "standard_error": 0.076, "cells": 128, "mean_from_the_stack_with_no_layer": 0.169}, "r2SCAN": {"vacuum_step_hafnia_less_silica_eV": -1.0, "slab_gap_eV": 3.959, "highest_filled_state_shares": {"O": 0.92, "Si": 0.01, "Hf": 0.02, "Eu": 0.04, "Ga": 0.01}, "lowest_empty_state_shares": {"O": 0.15, "Si": 0.0, "Hf": 0.85, "Eu": 0.0, "Ga": 0.0}, "threshold_shift_V": -0.927, "largest_force_left_eV_per_angstrom": 0.536, "dopants": {"Eu": {"effective_coordination_number": 6.1, "oxygen_bond_angstrom": 2.353, "share_of_its_oxygens_on_Si": 0.08, "share_of_its_oxygens_on_Hf": 0.92}, "Ga": {"effective_coordination_number": 3.76, "oxygen_bond_angstrom": 1.854, "share_of_its_oxygens_on_Si": 0.6, "share_of_its_oxygens_on_Hf": 0.35}}, "Si_O_Si_bridges": 40, "oxygens_on_one_Si": 15, "O_O_bonds": 0}, "structure_from_the_learned_potentials": {"cell_angstrom": [10.5, 10.5, 29.0], "elements": "O O O O Si O O Si Si Si O O Si O O O O Si Si O O O O O Si Si O Si O O O O O Si Si Si O Si Si Si Si O O O O O O Si O O O O O O O O O O Si Si Si O O Si O O Si O O O Si O O O O O Hf O O Hf O O O O Hf O O O O O O O Hf O Hf O Hf O O Hf O O Hf Hf Hf Hf O Hf Hf O O Hf O O Hf O O O O O O Hf Hf O Hf O O O O O Hf Hf Hf O O Hf O Hf O O Hf O O O O O Eu O Ga Eu O O O O Ga O Ga Ga O Ga O Ga O O", "tags": "10110100000110001001000101100101011111111000110110010101111011101001000121111222212212211111221112221112111221121212212121112112121222221221122211111111111111111111", "positions_angstrom": [[1.293, 5.875, 10.849], [8.428, 9.501, 7.544], [1.362, 2.394, 9.597], [10.277, 4.779, 12.855], [6.46, 1.243, 6.068], [7.672, 1.099, 10.779], [7.334, 5.438, 5.785], [0.918, 10.482, 6.582], [5.293, 10.36, 8.312], [8.407, 6.592, 6.243], [3.147, 2.494, 6.151], [8.457, 3.686, 15.429], [8.819, 7.444, 10.607], [2.041, 4.934, 6.121], [6.105, 4.55, 8.034], [6.341, 0.931, 7.66], [5.194, 0.008, 9.9], [0.314, 2.493, 8.395], [7.405, 8.448, 8.24], [1.731, 9.542, 10.602], [0.814, 1.424, 7.304], [8.409, 8.034, 5.413], [5.873, 8.886, 7.851], [4.919, 5.085, 10.378], [0.693, 5.272, 6.989], [5.963, 6.917, 13.926], [3.276, 1.428, 10.951], [3.574, 0.929, 6.196], [9.287, 2.164, 8.788], [5.163, 2.634, 9.686], [3.861, 0.274, 7.672], [6.174, 8.507, 14.016], [2.281, 0.068, 5.684], [0.597, 9.489, 9.431], [3.605, 5.138, 14.076], [1.272, 5.005, 12.238], [8.496, 1.907, 13.576], [0.375, 6.356, 9.64], [9.106, 1.409, 10.205], [8.365, 1.967, 15.278], [1.516, 9.926, 12.232], [7.872, 6.982, 7.735], [10.147, 10.115, 5.633], [5.003, 0.852, 5.398], [5.967, 6.413, 12.362], [10.4, 7.994, 9.784], [0.218, 3.897, 7.654], [4.866, 1.391, 10.717], [1.106, 1.074, 12.144], [9.927, 5.966, 6.218], [1.153, 6.205, 8.216], [8.826, 7.559, 12.158], [7.592, 0.254, 5.407], [0.366, 9.148, 12.993], [3.555, 4.084, 8.162], [5.478, 1.45, 12.201], [9.579, 1.23, 16.055], [6.892, 3.943, 11.907], [1.881, 2.133, 11.097], [6.264, 4.364, 6.403], [5.604, 4.903, 11.883], [9.97, 0.026, 9.904], [9.308, 5.985, 9.971], [4.898, 4.13, 9.075], [9.762, 2.515, 11.196], [6.743, 2.852, 5.953], [3.355, 4.049, 6.536], [1.856, 3.528, 11.886], [0.94, 9.397, 7.786], [4.732, 4.597, 5.847], [8.635, 9.6, 5.935], [7.693, 8.301, 9.841], [4.534, 9.557, 21.787], [8.296, 5.78, 17.576], [2.558, 1.128, 15.618], [8.544, 4.424, 19.965], [9.933, 4.348, 18.144], [7.303, 0.811, 23.546], [2.005, 9.556, 21.581], [0.763, 2.558, 23.169], [7.303, 7.814, 23.558], [10.073, 6.721, 14.988], [7.302, 4.306, 23.553], [4.86, 4.312, 23.595], [6.79, 9.488, 15.637], [4.859, 7.806, 23.598], [4.538, 2.56, 21.782], [8.482, 7.804, 19.9], [8.15, 0.778, 19.819], [0.757, 4.25, 19.629], [3.233, 4.241, 19.948], [5.924, 7.538, 19.517], [6.008, 2.558, 23.175], [9.781, 9.557, 21.79], [4.564, 4.187, 18.181], [5.725, 4.472, 16.689], [7.189, 2.741, 19.486], [4.861, 0.81, 23.598], [7.254, 6.066, 21.598], [6.006, 9.557, 23.179], [7.19, 6.17, 14.687], [3.039, 9.406, 17.811], [1.726, 2.903, 16.001], [0.758, 6.058, 23.171], [1.828, 2.498, 19.461], [1.81, 9.695, 19.385], [0.279, 9.484, 18.03], [3.42, 7.808, 22.066], [6.002, 6.059, 23.179], [5.558, 2.283, 18.52], [0.402, 6.442, 18.396], [8.667, 7.81, 22.08], [0.502, 2.973, 14.426], [7.252, 9.559, 21.594], [7.357, 6.113, 19.486], [4.537, 6.06, 21.779], [10.115, 4.312, 23.6], [5.979, 8.031, 16.797], [2.056, 7.811, 23.545], [3.062, 2.814, 17.751], [9.783, 6.062, 21.786], [2.028, 5.979, 19.439], [7.178, 9.409, 19.433], [3.095, 0.811, 19.798], [3.423, 4.309, 22.063], [5.446, 9.902, 18.697], [2.93, 9.819, 13.01], [2.01, 2.56, 21.581], [3.105, 4.163, 15.26], [2.056, 4.305, 23.538], [4.532, 8.02, 18.11], [3.425, 0.808, 22.064], [8.671, 4.31, 22.078], [10.116, 0.81, 23.598], [9.785, 2.562, 21.786], [0.761, 9.556, 23.17], [2.834, 7.858, 19.91], [8.673, 0.809, 22.075], [2.056, 0.806, 23.534], [7.038, 1.119, 15.602], [9.642, 0.775, 18.048], [2.007, 6.064, 21.585], [10.114, 7.806, 23.602], [7.258, 2.564, 21.592], [4.501, 6.415, 14.547], [4.825, 10.254, 15.644], [9.631, 7.821, 17.038], [2.241, 5.698, 13.316], [10.13, 4.874, 14.756], [4.224, 0.817, 17.523], [0.43, 4.582, 16.415], [4.472, 4.347, 12.937], [0.589, 2.449, 17.775], [8.582, 2.714, 18.091], [3.473, 0.003, 14.536], [8.707, 8.905, 15.169], [9.572, 8.066, 13.772], [7.268, 5.029, 16.05], [6.042, 4.564, 19.517], [10.17, 2.521, 12.921], [3.604, 6.09, 18.085], [7.145, 2.166, 12.203], [0.529, 0.87, 19.678], [8.165, 9.655, 17.682]]}, "structure_after_r2SCAN": {"cell_angstrom": [10.5, 10.5, 29.0], "elements": "O O O O Si O O Si Si Si O O Si O O O O Si Si O O O O O Si Si O Si O O O O O Si Si Si O Si Si Si Si O O O O O O Si O O O O O O O O O O Si Si Si O O Si O O Si O O O Si O O O O O Hf O O Hf O O O O Hf O O O O O O O Hf O Hf O Hf O O Hf O O Hf Hf Hf Hf O Hf Hf O O Hf O O Hf O O O O O O Hf Hf O Hf O O O O O Hf Hf Hf O O Hf O Hf O O Hf O O O O O Eu O Ga Eu O O O O Ga O Ga Ga O Ga O Ga O O", "tags": "10110100000110001001000101100101011111111000110110010101111011101001000121111222212212211111221112221112111221121212212121112112121222221221122211111111111111111111", "positions_angstrom": [[1.429, 6.039, 10.78], [8.428, 9.501, 7.544], [1.377, 2.439, 9.571], [10.454, 4.938, 12.727], [6.46, 1.243, 6.068], [7.658, 1.171, 10.815], [7.334, 5.438, 5.785], [0.918, 10.482, 6.582], [5.293, 10.36, 8.312], [8.407, 6.592, 6.243], [3.147, 2.494, 6.151], [8.687, 3.993, 15.261], [8.865, 7.518, 10.578], [2.041, 4.934, 6.121], [6.105, 4.55, 8.034], [6.341, 0.931, 7.66], [5.239, 0.031, 9.91], [0.314, 2.493, 8.395], [7.405, 8.448, 8.24], [1.831, 9.709, 10.465], [0.814, 1.424, 7.304], [8.409, 8.034, 5.413], [5.873, 8.886, 7.851], [4.892, 5.13, 10.335], [0.693, 5.272, 6.989], [6.234, 7.214, 13.615], [3.361, 1.56, 10.863], [3.574, 0.929, 6.196], [9.287, 2.164, 8.788], [5.29, 2.668, 9.704], [3.861, 0.274, 7.672], [6.544, 8.784, 13.685], [2.281, 0.068, 5.684], [0.615, 9.561, 9.418], [3.821, 5.53, 13.974], [1.457, 5.163, 12.15], [8.55, 2.094, 13.557], [0.418, 6.434, 9.63], [9.109, 1.444, 10.224], [8.49, 2.285, 15.253], [1.746, 10.077, 12.111], [7.872, 6.982, 7.735], [10.147, 10.115, 5.633], [5.003, 0.852, 5.398], [6.171, 6.588, 12.084], [10.438, 8.064, 9.773], [0.218, 3.897, 7.654], [4.936, 1.426, 10.694], [1.229, 1.212, 12.09], [9.927, 5.966, 6.218], [1.153, 6.205, 8.216], [8.939, 7.73, 12.105], [7.592, 0.254, 5.407], [0.647, 9.226, 12.852], [3.555, 4.084, 8.162], [5.468, 1.49, 12.273], [9.744, 1.506, 15.882], [6.938, 4.026, 11.781], [1.973, 2.272, 11.045], [6.264, 4.364, 6.403], [5.711, 5.061, 11.774], [9.952, 0.048, 9.93], [9.36, 6.048, 9.977], [4.898, 4.13, 9.075], [9.783, 2.556, 11.198], [6.743, 2.852, 5.953], [3.355, 4.049, 6.536], [2.047, 3.701, 11.753], [0.94, 9.397, 7.786], [4.732, 4.597, 5.847], [8.635, 9.6, 5.935], [7.704, 8.338, 9.83], [4.838, 9.96, 21.475], [8.571, 6.12, 17.322], [3.275, 1.81, 14.989], [8.858, 4.834, 19.678], [10.253, 4.703, 17.896], [7.606, 1.214, 23.234], [2.308, 9.958, 21.268], [1.066, 2.96, 22.857], [7.606, 8.216, 23.246], [10.248, 6.951, 14.84], [7.606, 4.709, 23.241], [5.163, 4.714, 23.283], [7.055, 9.721, 15.385], [5.163, 8.208, 23.286], [4.842, 2.962, 21.47], [8.798, 8.194, 19.595], [8.474, 1.169, 19.537], [1.112, 4.586, 19.317], [3.563, 4.632, 19.645], [6.239, 7.956, 19.218], [6.311, 2.961, 22.863], [10.085, 9.96, 21.478], [4.849, 4.564, 17.876], [5.986, 4.761, 16.358], [7.501, 3.16, 19.199], [5.164, 1.213, 23.286], [7.557, 6.469, 21.285], [6.31, 9.96, 22.866], [7.436, 6.43, 14.368], [3.409, 9.851, 17.505], [2.095, 3.247, 15.752], [1.061, 6.461, 22.859], [2.177, 2.838, 19.165], [2.198, 10.115, 19.092], [0.647, 9.89, 17.778], [3.723, 8.21, 21.754], [6.306, 6.461, 22.866], [5.868, 2.7, 18.288], [0.723, 6.776, 18.16], [8.97, 8.212, 21.768], [0.763, 3.148, 14.278], [7.556, 9.962, 21.281], [7.652, 6.515, 19.207], [4.84, 6.463, 21.466], [10.418, 4.714, 23.288], [6.272, 8.289, 16.494], [2.36, 8.214, 23.232], [3.396, 3.137, 17.469], [10.086, 6.464, 21.473], [2.365, 6.348, 19.153], [7.482, 9.793, 19.152], [3.444, 1.203, 19.568], [3.726, 4.712, 21.751], [5.816, 10.269, 18.28], [3.203, 10.062, 12.755], [2.313, 2.963, 21.268], [3.349, 4.718, 15.27], [2.36, 4.708, 23.226], [4.827, 8.416, 17.827], [3.728, 1.211, 21.752], [8.974, 4.713, 21.766], [10.419, 1.212, 23.286], [10.089, 2.964, 21.474], [1.065, 9.958, 22.858], [3.18, 8.262, 19.592], [8.976, 1.212, 21.763], [2.359, 1.209, 23.222], [7.142, 1.508, 15.681], [9.968, 1.123, 17.852], [2.31, 6.467, 21.273], [10.417, 8.209, 23.29], [7.562, 2.966, 21.28], [4.74, 6.836, 14.253], [5.191, 10.495, 15.152], [9.937, 8.19, 16.866], [2.426, 5.924, 13.178], [10.31, 5.115, 14.59], [4.732, 1.253, 16.985], [0.726, 4.879, 16.18], [4.66, 4.588, 12.935], [0.942, 2.718, 17.471], [8.921, 3.092, 17.843], [4.18, 0.685, 13.81], [8.965, 9.246, 14.953], [9.777, 8.274, 13.63], [7.533, 5.416, 15.822], [6.363, 4.987, 19.156], [10.288, 2.593, 12.907], [3.935, 6.485, 17.819], [7.213, 2.3, 12.211], [0.874, 1.252, 19.445], [8.51, 10.0, 17.459]]}, "run_times": ["melt and quench of 2 cells with the learned potential PET-MAD, 64 runs (164 atoms): 3,142 to 5,667 s each on 4 vCPUs (AMD EPYC).", "r²SCAN relaxation in VASP, 128 runs (164 atoms): 1,102 to 7,473 s each on 16 vCPUs (AMD EPYC, Intel Xeon).", "HSE06 single point in VASP, 4 runs (164 atoms): 1,458 to 1,995 s each on 16 vCPUs (AMD EPYC, Intel Xeon)."]}